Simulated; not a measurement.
{"formula": "LiPaVS4", "space_group": "Imma", "property": "band gap", "method": {"name": "HSE06, without phonons or spin–orbit coupling, but for the values that name the coupling", "program": "dft", "known_error": "In our tests on 44 magnetic insulators of 3d metals, HSE06 missed the measured gap, mostly an edge of absorption, by 0.7 eV on average, and was usually too wide."}, "notes": ["HSE06 can open a false gap in a magnetic chalcogenide, pnictide or intermetallic compound of V, Cr, Fe, Co or Ni that is really a metal, or make a real gap far too wide: in one of our tests three times the measured one.", "That is with the moments along c, and is only an estimate, since a magnet's band edges may be other states in the two methods.", "Coordinates of k are in the reciprocal axes of the conventional cell.", "The remaining notes are on the crystal's structure and ground state.", "Few compounds of Pa have been made, so a missing competing phase is likelier than usual.", "r²SCAN can choose the wrong magnetic order, or give one to a crystal that really has none."], "structure": {"cell": {"a": 7.305, "b": 8.141, "c": 10.044}, "sites": [["Li", "4e", 0, 0.25, 0.6525], ["Pa", "4a", 0, 0, 0], ["V", "4c", 0.25, 0.25, 0.25], ["S", "8h", 0, 0.036, 0.2577], ["S", "8i", 0.2396, 0.25, 0]], "relaxed_in": "r²SCAN", "starting_structure": "a calculated one from the Alexandria database"}, "values": {"band_gap_eV": 1.82, "gap_type": "indirect", "valence_top_at": "zone-boundary point k = (0.5, 0.5, 0)", "conduction_bottom_at": "Γ", "least_direct_gap_eV": 1.89, "least_direct_gap_at": "zone-boundary point k = (0, 0, 1)", "band_gap_with_spin_orbit_eV": 1.67}, "ground_state": {"method": "r²SCAN", "program": "dft", "energy_above_hull_meV_per_atom": 0, "band_gap_eV": 0.64, "band_gap_with_spin_orbit_eV": 0.49, "magnetic_order": "antiferromagnetic"}, "notes_on_the_results": {"notes": ["The gap with spin–orbit coupling is HSE06's, less the 0.15 eV that the coupling takes from the gap in r²SCAN on this structure.", "The coupling changes the ground state's gap by at most a third, and on average narrows its direct gaps by under a third of the least one, so the bands are taken not to be inverted by it."]}, "run_times": {"this_property": ["HSE06 single point with band energies (14 atoms, 3×3×3 k-mesh, bands at 5 k-points, spin-polarised): 3.7 min on 16 vCPUs (Intel Xeon)."]}}